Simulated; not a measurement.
{"formula": "Sr2MgTeO6", "space_group": "C2/m", "property": "point defect", "of": {"defect": "Sr vacancy"}, "method": {"name": "r²SCAN supercell at one k-point, searched from several starting structures in PBEsol, corrected for its size, and set against HSE06's band edges", "program": "VASP 6.6.1, with our DFT code for the band edges and the permittivity, and pydefect 0.10.1 for the correction", "known_error": "This sort of defect wasn't checked systematically, but donors' levels deeper than 0.1 eV were 0.4 eV from measured ones on average, and anion vacancies' 0.6 eV, and localised holes were up to 0.8 eV too deep; formation energies were 0.5 eV off for Schottky and Frenkel pairs, nearly all in halides, and a like calculation of neutral oxygen vacancies was 0.8 eV off."}, "notes": ["Charges from +2 to −2 were calculated, in a supercell of 60 atoms whose images lie 9.7 Å apart. There, at one mean-value k-point, away from Γ, VASP relaxed 46 defect structures with PBEsol, and then, with r²SCAN, the best at each charge that the defect held. A relaxation stops, often at its first step in the second functional, once it is predicted to gain under 4 meV more in the first or 8 meV in the second, and that gain is counted. One that runs out of steps may have up to 50 meV left. The size correction (after Kumagai and Oba) uses a static permittivity of 12.9 to 15.8 by axis.", "The remaining notes are on the crystal's structure and ground state.", "The gap in r²SCAN is typically 20 to 30% too narrow, by our tests."], "caution": "Some of these results are doubtful; see the notes after them.", "values": {"host_band_gap_eV": 4.58, "stable_charges": null, "transition_levels": [{"charges": "0/-1", "above_valence_band_eV": null, "below_conduction_band_eV": null}, {"charges": "-1/-2", "above_valence_band_eV": 1.34, "below_conduction_band_eV": 3.24, "kind": "hole localised at the defect"}], "formation_energy_with_fermi_level_at_valence_band_top_eV": {"+1": 3.77, "0": null, "-1": 4.54, "-2": 5.89}, "formation_energy_with_fermi_level_in_mid_gap_eV": 1.31, "growth_for_these_energies": {"favours_the_defect": "most", "chemical_potentials_from_elements_at_0_K_eV": {"Sr": -6.26}, "in_equilibrium_with": ["O₂ gas at 1000 K and 1 bar", "solid Mg₃TeO₆ from the Materials Project", "solid Mg₂Te₃O₈ from the Materials Project"]}, "opposite_growth": {"chemical_potentials_from_elements_at_0_K_eV": {"Sr": -3.69}, "in_equilibrium_with": ["solid Sr₃TeO₆ from the Materials Project", "solid MgO from the Materials Project", "solid SrTe from the Materials Project"], "adds_to_formation_energy_eV": 2.57}, "unpaired_electrons": {"-1": 1, "-2": 0}, "capture_of_a_carrier": {"charge_before": -1, "captures": "electron", "zero_phonon_line_eV": 3.24, "relaxation_energy_eV": 1.18, "mean_phonon_energy_meV": 56, "huang_rhys_factor": 21.0, "classical_barrier_to_nonradiative_capture_eV": 0.89, "emission_peak_if_radiative_eV": 2.06, "emission_width_at_300_K_eV": 0.68}}, "structure": {"cell": {"a": 9.694, "b": 5.596, "c": 5.63, "beta": 125.43}, "sites": [["Sr", "4i", 0.2499, 0, 0.7481], ["Mg", "2a", 0, 0, 0], ["Te", "2d", 0, 0.5, 0.5], ["O", "4i", 0.2594, 0, 0.2133], ["O", "8j", 0.024, 0.2584, 0.2842]], "relaxed_in": "r²SCAN", "starting_structure": "a calculated one from the Materials Project"}, "ground_state": {"method": "r²SCAN", "program": "our DFT code", "energy_above_hull_meV_per_atom": 0, "magnetic_order": "none"}, "notes_on_the_results": {"notes": ["Aligned by the mean electrostatic potential, HSE06's valence-band top lies 0.84 eV below r²SCAN's, and its conduction-band bottom 0.27 eV above r²SCAN's, whose gap is 3.47 eV with the supercell's settings. These values leave out spin–orbit coupling, which hardly changes the ground state's gap. Unless it is said below, a deep level stays put while those edges move, so its depth changes by that edge's shift.", "The level (0/−1) isn't given: a further hole may well be held like the one before it, but this method can't show how deeply. At the level (−1/−2) the hole is localised on a single O (one with 1 Mg, 3 Sr and 1 Te neighbours). Its energy is taken from the orbital that it empties, in the distorted cell with that orbital filled, since r²SCAN would spread it out, and moves with the valence-band top from r²SCAN to HSE06.", "At a charge of −2, its 12 nearest O (at first 2.57 to 3.07 Å away) move about 0.1 Å outwards. At a charge of +1, with one unpaired electron and 84% of the atoms' spin on two O, one O atom nearby moves 1.3 Å, and then has 1 O at 1.36 Å. At a charge of −1 the defect has the localised hole. 71% of its orbital is on one O, with 13% on another O nearby. The first O's bond to Te, of 1.89 Å, lengthens by 0.09 Å, its bond to Mg, of 2.02 Å, lengthens by 0.08 Å, and its 3 bonds to Sr, of 2.77 to 2.89 Å, change by between −0.01 and +0.21 Å.", "At a charge of −1 the defect can capture an electron from the conduction-band bottom, which frees 3.24 eV. The atoms then move, by 2.6 amu^½ Å in mass-weighted distance, and give 1.18 eV to phonons, so the emission peaks at 2.06 eV. Of that relaxation, 0.41 eV is the correction for the cell's size, mostly for the ions' polarisation beyond it. The motion and its forces are only those within the cell. By the forces that set off that motion, the phonons' mean energy is 56 meV, and so the Huang–Rhys factor is 21. That makes the band 0.61 eV wide at half its height in the cold, and 0.68 eV at 300 K. The two states' parabolas cross 0.89 eV up, which is the classical barrier to capture without light. Any error in HSE06's gap passes into these energies. Stiff modes rule the phonons' mean energy, so the Huang–Rhys factor is a lower bound. The electron is taken from its band's edge, though by this method it first traps itself in this crystal, by 0.31 eV, which would lower the zero-phonon line by as much. In our tests in GaN, this method's emission peaks were 0.15 to 0.9 eV too low.", "At a charge of +2 and 0 at least one starting structure didn't settle, or rearranged the whole cell, and is left out. At a charge of 0 or above, the vacancy's holes can bond the anions around it in many ways. So further starting structures brought those anions together, or moved one towards the empty site. The most promising new structures, if any, were also relaxed in r²SCAN, and count where it finds them clearly lower. A still lower one isn't ruled out.", "These further numbers aren't settled. By r²SCAN's own states, at +2, +1, 0 and −2, without the trapped one, (+1/−2) lies 0.71 eV above the valence-band top.", "With the Fermi level at the valence-band top, Mg on Sr's site and a distant vacancy of Mg together cost 0.8 eV less, so there this vacancy may turn into such a pair. By this method a hole also traps itself in the perfect crystal, by 0.46 eV, so no more than the rest of its depth binds it to the defect. Whether a charge more positive than 0 is stable isn't known, since that turns on an energy that this method can't give.", "These numbers aren't settled, and are only for information. The charges that came out stable are +1, −1 and −2. With the Fermi level at the valence-band top, the formation energy came out at 4.93 eV at a charge of +2 and 4.45 eV or less at 0. A bound isn't a run's energy, but that of the next charge with a weakly bound carrier added. Counted from the valence-band top, the runs put the level (+1/−1) at 0.39 eV.", "O₂ is taken as no richer than at 1000 K and 1 bar, and all else is at 0 K. With the Fermi level less than 1.64 eV below the conduction-band bottom its energy is below zero, so it would form until it had pushed the Fermi level back.", "Only the nearest neighbours are listed, so longer bonds may be left out. HSE06 often makes so wide a gap too narrow, by a few tenths of an eV or, in the widest, by over 2 eV, so levels may lie further from one edge or both than is given, and one just inside the true gap may be missed. The edges' error also passes into the formation energies of charged states, and of those with a shallow or localised carrier."]}, "run_times": {"this_property": ["Our DFT code, r²SCAN single point (10 atoms, 4×4×4 k-mesh): 4 s on 4 vCPUs (Intel Xeon 6975P-C).", "Our DFT code, HSE06 single point with band energies (10 atoms, 48 k-points, bands at 2 k-points): 35 s on 16 vCPUs (AMD EPYC).", "Our DFT code, r²SCAN single point with band energies (10 atoms, 162 k-points, bands at 4 k-points): 7 s on 4 vCPUs (AMD EPYC).", "Our DFT code, r²SCAN DFPT Γ-point phonons, permittivity and Born charges with their ground state (10 atoms, 4×4×4 k-mesh, further k-points of its own for the field's response): 88 s on 4 vCPUs (Intel Xeon Platinum 8488C).", "pydefect, finite-size charge corrections, 36 runs: 2 to 4 s each on 4 vCPUs, summing to 85 s.", "Its runs, timed or not, include those on the perfect crystal, and any on an element, but not those behind its hull of competing phases."]}}